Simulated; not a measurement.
{"fragment": "N2", "formula": "N2", "face": "Co(0001)", "about": "Part of a network of reactions for the thermal atomic layer deposition of Co on itself. The slab was cut from the crystal at rev-vdW-DF2's lattice (a = 2.478, c = 4.003 Å), and is 6.0 Å thick, with its lowest 50% of atoms held. It's a magnet in rev-vdW-DF2, with up to 1.7 μB on an atom, and the learned potentials that proposed its structures take no spin. In rev-vdW-DF2's tests of this slab with Cl, CO and an adatom, a finer k-mesh than the energies' moved an energy of adsorption by up to 0.02 eV (1.2%), a wider cell (where the site was the same) by 0.01 eV (0.7%), and more held layers by 0.02 eV (0.9%), where the percentages are of those energies' mean size. r²SCAN+rVV10 makes the clean slab a stronger magnet than rev-vdW-DF2 does (1.80 μB an atom against 1.67), and can stand apart on it: counted from CH₄ and H₂, it puts a C atom 0.67 eV higher, against at most 0.13 on the pure metals without spin.", "method": "Plane-wave PAW DFT. rev-vdW-DF2 made the structures and vibrations, from starts that learned potentials proposed, and r²SCAN+rVV10, optB88-vdW and RPBE are single points on those structures. optB88-vdW is close kin to rev-vdW-DF2, so their agreement shows little, and RPBE has no dispersion, so it binds large fragments too weakly. A star marks what is adsorbed. Each fragment is alone in its cell on a clean face, where a film that grows is crowded and rough. Energies are electronic, with no zero-point energy unless they say so. The slab is Co64, with its lowest 32 atoms held, in a cell of 0.85 nm² by 22.5 Å, with a dipole correction. Its k-mesh is 2×2 shifted for structures and 3×3 shifted for energies, which are extrapolated from a Gaussian smearing of 0.2 eV. Each energy had a search for lower electronic states. rev-vdW-DF2's also tested for a magnet, and the other methods have spin only where it found one. Free molecules and solids were relaxed in rev-vdW-DF2 too, in cells and meshes of their own, and each method has one cutoff for them and the slab. Atoms count as bonded within 1.22 times the sum of their covalent radii plus 0.1 Å, and hollows of different stacking aren't told apart. Wavenumbers are with the slab held still, so by the reduced mass the stretch of a bond to one of its atoms is too low, by up to about half where that atom is much the lighter.", "search": "The learned potential PET-MAD relaxed 40 starts, which were made by docking it at random sites. It then tried 16 changes to the lowest. Another learned potential relaxed 48 more starts. DFT relaxed 5 of the proposed structures.", "known_errors": ["Against 9 binding energies of H, O and small molecules on Ru, Rh and Ir, derived from measurements, the mean absolute error was 0.33 eV (29% of the mean size) in rev-vdW-DF2, 0.49 (43%) in r²SCAN+rVV10, 0.33 (29%) in optB88-vdW and 0.29 (25%) in RPBE. In rev-vdW-DF2, all of them were too strong. RPBE's error is mostly that of NH₃ and two alkanes, which it binds too weakly or not at all. In rev-vdW-DF2, 7 differences between them of over 0.2 eV (0.61 on average) were 25% off, and 100% had the right sign. So rev-vdW-DF2 missed our pass mark (0.2 eV and 25%, with differences under 50% off and 85% right in sign). Trends between faces are barely tested. No measured case had a halogen, a precursor or a large ligand, or was on Mo or a compound.", "A random 75 early fragments were searched again, about three times as hard and from another seed. In rev-vdW-DF2 that found a state over 0.1 eV lower (3% of a mean formation energy) in 6 of them, by at most 0.8 eV. The larger ones among them had had about 50 to 65 starts on PET-MAD, where later ones have 112."], "adsorption_energy_eV": {"reaction": "N2(g) → N2*", "rev-vdW-DF2": -0.58, "r²SCAN+rVV10": -0.59, "optB88-vdW": -0.57, "RPBE": -0.12, "range": "0.47 eV, 101% of their mean size (0.02 eV without RPBE)", "signs": "agree"}, "formation_energy_eV": {"reaction": "2 NH3(g) → N2* + 3 H2(g)", "rev-vdW-DF2": 1.11, "r²SCAN+rVV10": 1.4, "optB88-vdW": 0.97, "RPBE": 1.49, "range": "0.52 eV, 42% of their mean size (0.43 eV without RPBE)", "signs": "agree"}, "desorption": {"about": "Whole, by detailed balance with an ideal gas, assuming that every collision sticks with no barrier, on 15 sites a nm². It may react sooner. The adsorbate's atoms vibrate harmonically on a rigid slab, with imaginary modes and those under 50 cm⁻¹ raised to that, which understates the entropy of what is loosely bound.", "°C": [200, 300, 400], "rev-vdW-DF2_zero_point_change_on_adsorbing_eV": 0.06, "free_energy_of_adsorption_at_10_Pa_eV": {"rev-vdW-DF2": [0.51, 0.73, 0.95], "r²SCAN+rVV10": [0.5, 0.72, 0.94], "optB88-vdW": [0.52, 0.74, 0.95]}, "log10_rate_constant_per_s": {"rev-vdW-DF2": [9.7, 10.6, 11.2], "r²SCAN+rVV10": [9.5, 10.5, 11.1], "optB88-vdW": [9.7, 10.6, 11.2], "range": [0.2, 0.1, 0.1]}, "unbound_at_this_structure_or_too_weakly_bound_for_a_rate_in": ["RPBE"]}, "in_rev-vdW-DF2": {"bonded": "N to 1 Co", "bonds_to_the_slab_Å": {"N1–Co(s)": [1.81]}, "own_bonds_Å": {"N1–N2": 1.12}, "bader_charge_e": -0.26, "bader_charges_e": {"N1": -0.29, "N2": 0.04}, "work_function_eV": {"clean": 5.21, "with_it": 5.27}, "d_band_centre_of_the_bonded_atoms_when_clean_eV": -1.39, "moment_of_the_cell_μB": {"clean": 106.89, "with_it": 106.3}, "largest_move_of_a_slab_atom_Å": 0.16, "wavenumbers_cm-1": "61 62 324 334 338 2126", "poses_and_their_eV_above_it_on_the_structures_mesh": [["N to 1 Co", 0.0], ["N to 3 Co (×2)", 0.39], ["no bond to the slab", 0.51]], "structure_Å": "N1 0.00 0.00 1.97; N2 0.00 -0.01 3.09; Co(s) -0.01 0.01 0.16"}, "run_times": ["a search for a fragment's poses with the learned potential PET-MAD (66 atoms): 141 s on 16 vCPUs (Intel Xeon).", "relaxations with a learned potential, and not DFT (66 atoms): 4 s on one shared H100.", "rev-vdW-DF2 relaxation of a slab, 6 runs (64 to 66 atoms): 82 to 368 s each on 16 vCPUs (AMD EPYC, Intel Xeon).", "rev-vdW-DF2 single point on a slab, with a search for lower electronic states, 3 runs (64 to 66 atoms): 138 to 432 s each on 16 vCPUs (Intel Xeon).", "r²SCAN+rVV10 single point on a slab, with a search for lower electronic states, 2 runs (64 to 66 atoms): 241 to 250 s each on 16 vCPUs (AMD EPYC).", "optB88-vdW single point on a slab, with a search for lower electronic states, 2 runs (64 to 66 atoms): 163 to 277 s each on 16 vCPUs (AMD EPYC, Intel Xeon).", "RPBE single point on a slab, with a search for lower electronic states, 2 runs (64 to 66 atoms): 114 to 124 s each on 16 vCPUs (AMD EPYC).", "rev-vdW-DF2 force constants of an adsorbate by finite differences in the DFT code (66 atoms): 377 s on 16 vCPUs (AMD EPYC)."]}